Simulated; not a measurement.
{"formula": "Nb2V4Mo3", "space_group": "C2/m", "property": "Bader charges", "method": {"name": "r²SCAN, with Bader's analysis of the density", "program": "our DFT code", "known_error": "In our tests on over 100 crystals, our DFT code's and VASP's mean charges of an element differed by 0.01 e in the median, and by about 0.3 e at most, in perchlorates, where our DFT code's match a calculation with all the electrons."}, "notes": ["A Bader charge is not an oxidation state: in a salt it's usually smaller, and in an alloy it also counts how the atoms share the space.", "Our own script averages the atoms' charges, and gives any maximum of the density on a bond between two like atoms of a non-metal or metalloid to those atoms.", "Electrons between the atoms, as in an electride, count as an atom's unless the density has a maximum there."], "caution": "The crystal's structure or ground state is in some doubt; see the notes after the results.", "structure": {"cell": {"a": 9.328, "b": 4.393, "c": 8.063, "beta": 124.51}, "sites": [["Nb", "4i", 0.4476, 0, 0.7793], ["V", "4i", 0.1136, 0, 0.4512], ["V", "4i", 0.2131, 0, 0.882], ["Mo", "2a", 0, 0, 0], ["Mo", "4i", 0.3326, 0, 0.334]], "relaxed_in": "r²SCAN", "starting_structure": "a calculated one from the Alexandria database"}, "values": {"mean_charges_e": {"Nb": 0.25, "V": 0.45, "Mo": -0.76}, "mean_basin_volumes_Å3": {"Nb": 15.9, "V": 12.1, "Mo": 18.6}}, "ground_state": {"method": "r²SCAN", "program": "our DFT code", "energy_above_hull_meV_per_atom": 64, "magnetic_order": "ferromagnetic", "kind_of_order_is_decided_in_this_method": false}, "notes_on_the_results": {"notes": ["The remaining notes are on the crystal's structure and ground state.", "The magnetic order is undecided, since the lowest states are too close to rank with confidence. DFT often gives a metal weak moments that the real one lacks, so this one's may not be real."]}, "run_times": {"this_property": ["Our DFT code, r²SCAN single point with Bader charges (9 atoms, 648 k-points, spin-polarised): 51 s on 16 vCPUs (AMD EPYC)."]}}